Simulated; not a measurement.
{"formula": "MgTiO3", "space_group": "Pnma", "property": "effective masses", "method": {"name": "r²SCAN without spin–orbit coupling or phonons, as the bare bands' conductivity masses, averaged over each edge's carriers at 300 K", "program": "The DFT code and BoltzTraP2 26.3.1", "known_error": "In our tests against HSE06 with spin–orbit coupling, r²SCAN's mean masses were 8% off for the electrons of 12 semiconductors and 13% off for the holes of nine, which were mostly too light."}, "notes": ["A carrier's mass is the harmonic mean over directions.", "The distance to the next band is the least at one k-point, among the states within 0.1 eV of the edge.", "The remaining notes are on the crystal's structure and ground state.", "The gap in r²SCAN is typically 20 to 30% too narrow, by our tests."], "caution": "The crystal's structure or ground state is in some doubt; see the notes after the results.", "values": {"electron_mass_mₑ": 1.2, "electron_masses_by_direction_mₑ": {"along a": 1.1, "along c": 1.3, "along b": 1.3}, "electron_density_of_states_mass_mₑ": 1.6, "effective_density_of_conduction_states_at_300_K_per_cm3": 5e+19, "conduction_bottom_at": "Γ", "distance_to_the_next_conduction_band_eV": 0.0, "hole_mass_mₑ": 1.0, "hole_masses_by_direction_mₑ": {"along b": 0.44, "along c": 2.1, "along a": 4.5}, "hole_density_of_states_mass_mₑ": 1.3, "effective_density_of_valence_states_at_300_K_per_cm3": 3.9e+19, "valence_top_at": "Γ", "distance_to_the_next_valence_band_eV": 0.13}, "structure": {"cell": {"a": 5.272, "b": 7.402, "c": 5.039}, "sites": [["Mg", "4c", 0.0586, 0.25, 0.4874], ["Ti", "4a", 0, 0, 0], ["O", "4c", 0.4437, 0.25, 0.6256], ["O", "8d", 0.1887, 0.5663, 0.6837]], "relaxed_in": "r²SCAN", "starting_structure": "a calculated one from the Alexandria database"}, "ground_state": {"method": "r²SCAN", "program": "dft", "energy_above_hull_meV_per_atom": 81, "magnetic_order": "none"}, "notes_on_the_results": {"notes": ["The remaining notes are on the crystal's structure and ground state.", "The crystal lies 81 meV per atom above another structure of this formula, a measured one (COD 9003758) in space group R-3."]}, "run_times": {"this_property": ["r²SCAN single point with band energies, 6 runs (20 atoms, 75 k-points): from 7 s (bands at 60 k-points) to 21 s (bands at 320 k-points) on 16 vCPUs (AMD EPYC), summing to 70 s.", "BoltzTraP2, band interpolation and Boltzmann transport (20 atoms, 9 bands, 619 irreducible k-points): 34 s on 4 vCPUs (AMD EPYC).", "Together these used 21 vCPU-minutes."]}}